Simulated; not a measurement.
{"formula": "CdCr2Se4", "space_group": "Fd-3m", "property": "the electronic and static permittivities, Born charges and optical vibrations at Γ", "method": {"name": "the dielectric response, starting from the crystal as relaxed in PBE", "program": "our DFT code", "run_in": "PBE", "as_run": ["Our DFT code calculated the response to a field and the vibrations at Γ by perturbation theory in PBE, for the relaxed crystal, in its magnetic order. The k-mesh may be coarse for the vibrations. It wasn't refined further, since a small error in their forces would change the static permittivity by under 4%."], "by_quantity": ["birefringence: PBE, of the electrons alone, at long wavelengths; in size", "refractive index: PBE, of the electrons alone, at long wavelengths"], "in_general": "Perturbation theory gives the electronic permittivity and, except in most magnets, the Born charges. Where it can't take the ground state's functional, another stands in. Harmonic vibrations give the ions' part. Against measurements, r²SCAN's electronic permittivity was typically 5% off (HSE06's 2%), at worst 31% high or 66% low, and the top frequency 3%. Across 120 crystals, r²SCAN's static permittivity was typically 4% off below 20, and 21% above. Our DFT code gives the electrons' response and force constants. A repeat uses VASP. Our own scripts take slopes where runs give only forces or Berry phases, impose symmetry and sum rules, find the modes, and apply Gonze and Lee's formulas.", "caveats": ["In our tests r²SCAN's ε∞ was 7% above measurement in GaAs, but 29% in Cu₂O, whose band edge has d states."]}, "caution": "Some of these results are doubtful; see the notes after them.", "values": {"electronic_permittivity": 12.57, "static_permittivity": 15.3, "refractive_index": 3.546, "birefringence": 0, "lowest_optical_vibration_at_Γ_in_cm⁻¹": 76, "highest_vibration_at_Γ_without_the_longitudinal_shift_in_cm⁻¹": 278, "highest_vibration_at_Γ_with_the_longitudinal_shift_in_cm⁻¹": 278}, "structure": {"origin_choice": 2, "cell": {"a": 10.858}, "sites": [["Cd", "8a", 0.125, 0.125, 0.125], ["Cr", "16d", 0.5, 0.5, 0.5], ["Se", "32e", 0.2655, 0.2655, 0.2655]], "relaxed_in": "PBE", "starting_structure": "a measured one from the Crystallography Open Database"}, "notes_on_the_results": {"notes": ["Our DFT code calculated the response to a field and the vibrations at Γ by perturbation theory in PBE, for the relaxed crystal, in its magnetic order. The k-mesh may be coarse for the vibrations. It wasn't refined further, since a small error in their forces would change the static permittivity by under 4%.", "Electronic permittivity ε∞, with the ions held: 12.57. Well below the gap and above the vibrations, the mean gives a refractive index of 3.546. In PBE, whose gaps are usually too narrow, the least direct gap is only 0.49 eV, so the index and the figures that follow from it may be too large. In our tests r²SCAN's ε∞ was 7% above measurement in GaAs, but 29% in Cu₂O, whose band edge has d states.", "Born charges in e, as means over directions: Cd +2.36, Cr +1.94 (principal values +1.12, +1.12 and +3.60), Se −1.56.", "Static permittivity, with the ions free and the cell held: 15.3. Of the 2.73 that the ions add to the mean, 1.59 comes from the vibration at 245 cm⁻¹ (kinetic energy 76% Cr and 24% Se), 0.74 from that at 76 cm⁻¹ (50% Cd, 38% Se and 12% Cr) and 0.33 from that at 174 cm⁻¹ (56% Se, 29% Cd and 15% Cr). The polar vibrations' mean frequency, weighted by what each adds and taken over inverse squares, is 128 cm⁻¹.", "Optical vibrations at Γ, without the longitudinal shift, in cm⁻¹: 76* (×3), 80 (×3), 85 (×3), 131 (×3), 138 (×2), 142 (×2), 156 (×3), 174* (×3), 200 (×3), 201, 217 (×2), 218, 224 (×3), 245* (×3), 266* (×3), 278. Those marked * are infrared-active. The lowest one's kinetic energy is 50% Cd, 38% Se and 12% Cr, and the highest one's 93% Cr. With the field that a long polar wave brings, the polar vibrations reach 268 cm⁻¹ at most, so the highest frequency is still the 278 of one that isn't polar."], "on_the_method": {"caveats": ["In PBE, whose gaps are usually too narrow, the least direct gap is only 0.49 eV, so the index and the figures that follow from it may be too large."]}}, "run_times": {"this_calculation": ["Our DFT code, PBE DFPT Γ-point phonons, permittivity and Born charges with their ground state (14 atoms, 5×5×5 k-mesh, 10×10×10 k-mesh for the field's response in a reduced basis, spin-polarised): 5.4 min on 16 vCPUs (AMD EPYC)."]}}